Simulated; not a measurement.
{"formula": "Zr2VFe5B2", "space_group": "P4/mbm", "property": "plasma frequency and Fermi velocity", "method": {"name": "r²SCAN", "program": "The DFT code and BoltzTraP2 26.3.1", "known_error": "In our tests on 28 metals, its plasma frequencies missed the measured ones by 13% in the median and were mostly too high, most of all in the magnets Fe and FeSn, at 1.7 and 2.6 times the measured."}, "notes": ["BoltzTraP2 interpolated the bands from 1769 irreducible k-points. The sums over the Fermi surface are at 300 K, without spin–orbit coupling, averaged over magnetic domains. The plasma frequency is Drude's, unscreened. All electrons are taken to have one mean free path λ, which isn't calculated. Correlations that make electrons heavier are left out.", "These are the figures of the magnetic order that is given, and can change much with that order.", "The remaining notes are on the crystal's structure and ground state.", "r²SCAN puts the magnetic metals Cr, Fe and Co too low in energy beside many of their compounds, so one that has been made can seem unstable, most of all where that element is among its competing phases.", "r²SCAN can give a metal moments that are too large, or that the real one lacks, and can choose the wrong order."], "structure": {"cell": {"a": 8.8, "c": 3.055}, "sites": [["Zr", "4g", 0.1743, 0.6743, 0], ["V", "2a", 0, 0, 0], ["Fe", "2c", 0, 0.5, 0.5], ["Fe", "8j", 0.0661, 0.2178, 0.5], ["B", "4g", 0.381, 0.881, 0]], "relaxed_in": "r²SCAN", "starting_structure": "a guess, made by putting other elements into a known structure and scaling its cell"}, "values": {"plasma_frequency_eV": 2.54, "rms_fermi_velocity_1e5_m_per_s": 1.97, "resistivity_times_mean_free_path_1e-16_ohm_m2": 17.7, "lowest_plasma_frequency_eV": 1.6, "highest_plasma_frequency_eV": 3.78, "resistivity_times_mean_free_path_along_best_axis_1e-16_ohm_m2": 9.25, "resistivity_times_mean_free_path_along_worst_axis_1e-16_ohm_m2": 32.4}, "ground_state": {"method": "r²SCAN", "program": "dft", "energy_above_hull_meV_per_atom": 209, "magnetic_order": "antiferromagnetic"}, "notes_on_the_results": {"notes": ["The plasma frequency is 1.60 eV in the ab plane and 3.78 along c, with a root mean square of 2.54. On their own k-mesh, these sums have 0.76 states per eV and atom at the Fermi level.", "The resistivity times λ is 32.4 × 10⁻¹⁶ Ω m² in the ab plane and 9.25 along c, with a harmonic mean of 17.7."]}, "run_times": {"this_property": ["r²SCAN single point with band energies, 12 runs (20 atoms, 352 k-points, spin-polarised): from 87 s (bands at 328 k-points) to 3.4 min (bands at 320 k-points) on 16 vCPUs (Intel Xeon), summing to 26 min.", "BoltzTraP2, band interpolation and Boltzmann transport, 4 runs (20 atoms, 28 bands): from 4 s (100 irreducible k-points) to 17 s (1,769 irreducible k-points) on 4 vCPUs (AMD EPYC), summing to 31 s.", "Together these used 6.8 vCPU-hours."]}}